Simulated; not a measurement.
{"formula": "Sr5RhAg2", "space_group": "C2/c", "property": "relaxed structure and formation energy", "method": {"name": "r²SCAN", "program": "dft", "known_error": "On alloys and other crystals with few anions or none in our tests, it missed measured formation enthalpies by 0.05 eV per atom and volumes by 1.5% on average. Its competing phases and elements may have used any of our builds. Put on one zero, their energies agreed within 0.13 meV per atom in nine of ten, but about one magnetic run in fifty ended in another state."}, "notes": ["A learned potential took the relaxation's first steps, and DFT finished it. No distortion of lower symmetry was looked for, except any that an order of spins or orbitals brings, so the crystal may be unstable against one.", "The hull is built from a list of measured and predicted phases of these elements, in the same method. Most of those were relaxed by a learned potential and then loosely by DFT, which in a few left the potential's cell as it was.", "In our tests the cohesive energies of 22 transition metals missed by 0.4 eV per atom on average, and a compound carries its elements' errors in proportion.", "The states at the Fermi level are averaged over about 0.1 eV.", "A label such as Sr1 counts that element's sites, in the structure's order.", "The formation energy is relative to fcc Sr (ferromagnetic in r²SCAN, unlike the real metal; the moments lower that metal by about 8 meV per Sr atom), fcc Rh and fcc Ag.", "Our list of phases has no other structure of this formula, so none was compared."], "structure": {"cell": {"a": 18.26, "b": 7.481, "c": 8.414, "beta": 97.18}, "sites": [["Sr", "4e", 0, 0.0802, 0.25], ["Sr", "8f", 0.0979, 0.3858, 0.9243], ["Sr", "8f", 0.2189, 0.0766, 0.3064], ["Rh", "4c", 0.25, 0.25, 0], ["Ag", "8f", 0.1023, 0.2037, 0.5728]], "relaxed_in": "r²SCAN", "before_relaxation": {"source": "a calculated one from the Alexandria database", "space_group": "C2/c", "cell": {"a": 18.265, "b": 7.482, "c": 8.488, "beta": 97.15}, "sites": [["Sr", "4e", 0, 0.0829, 0.25], ["Sr", "8f", 0.0969, 0.3848, 0.9247], ["Sr", "8f", 0.2193, 0.0797, 0.3074], ["Rh", "4c", 0.25, 0.25, 0], ["Ag", "8f", 0.1025, 0.2033, 0.5742]]}}, "values": {"formation_energy_eV_per_atom": -0.189, "energy_above_hull_meV_per_atom": 48, "cohesive_energy_eV_per_atom": 2.71, "band_gap_eV": 0.0, "states_at_fermi_level_per_eV_per_atom": 0.59, "unenhanced_sommerfeld_coefficient_mJ_per_K2_per_mol_of_atoms": 1.4, "density_g_per_cm3": 4.41, "volume_Å3_per_atom": 35.64, "magnetic_order": "none", "dimensions_of_bonding": 3, "is_polar": false, "nearest_neighbours_Å": {"Sr–Rh": 2.95, "Sr–Ag": 3.23}, "neighbours": {"Sr1": "4 Ag (2 at 3.23 and 2 at 3.30 Å) and 6 Sr (2 at 3.97, 2 at 4.10 and 2 at 4.14 Å)", "Sr2": "1 Rh at 2.95 Å, 3 Ag (1 at 3.27, 1 at 3.31 and 1 at 3.90 Å) and 4 Sr at 4.06 to 4.14 Å", "Sr3": "2 Rh at 2.95 and 3.00 Å (142° apart), 3 Ag (1 at 3.41, 1 at 3.43 and 1 at 3.68 Å) and 5 Sr (1 at 3.97, 3 at 4.06 and 1 at 4.08 Å)", "Rh": "6 Sr (4 at 2.95 and 2 at 3.00 Å) [octahedron, angles 86 to 94°]", "Ag": "8 Sr at 3.23 to 3.90 Å"}, "lowest_mixture_of_other_formulas": [{"formula": "SrAg", "space_group": "Pnma", "share_of_atoms": 0.406, "formation_energy_eV_per_atom": -0.289, "structure_is_from": "the Materials Project"}, {"formula": "Sr5Rh2Ag", "space_group": "I4/mcm", "share_of_atoms": 0.375, "formation_energy_eV_per_atom": -0.232, "structure_is_by_analogy": true}, {"formula": "Sr6Rh", "space_group": "Pnma", "share_of_atoms": 0.219, "formation_energy_eV_per_atom": -0.149, "structure_is_from": "Alexandria"}], "energy_above_that_mixture_meV_per_atom": 48}, "notes_on_the_results": {"notes": ["No lower state came from starting with parallel spins."]}, "run_times": {"relaxation_and_ground_state": ["The learned potential PET-MAD, first guess at the structure, which DFT may not use (16 atoms): 16 s on 4 vCPUs (AMD EPYC).", "r²SCAN single point (16 atoms, 18 k-points, spin-polarised): 2.1 min on 4 vCPUs (Intel Xeon).", "r²SCAN single point, 3 runs (16 atoms, 75 k-points, light settings): from 7 s to 24 s (spin-polarised) on 16 vCPUs (AMD EPYC), summing to 52 s.", "r²SCAN relaxation, 2 runs (16 atoms): 31 s (72 k-points, 5 steps) and 47 s (162 k-points, 2 steps) on 16 vCPUs (Intel Xeon).", "r²SCAN single point with band energies (16 atoms, 100 k-points, bands at 112 k-points): 25 s on 16 vCPUs (AMD EPYC).", "Together these used 51 vCPU-minutes."]}}